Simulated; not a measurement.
{"formula": "Pd2Pt4Bi", "space_group": "C2/m", "property": "optical response and colour of a metal", "method": {"name": "r²SCAN", "program": "dft", "known_error": "In our tests on 21 metals, its reflectance near 633 nm missed the measured one by 4 percentage points in the median, but by 19 to 28 in copper, TiN and AuAl₂, and in an earlier test by 38 in VN."}, "notes": ["The spectrum is that of independent particles, without local fields or spin–orbit coupling. The free electrons' damping isn't calculated, but taken as 0.1 eV. The transitions between bands are smeared by 0.1 eV, and their lifetimes, which would smooth peaks and dips, are left out.", "A reflectance is a flat surface's at normal incidence, and the colour is that of its mirror reflection in daylight. They and ε are means over polarisations. The film is free-standing and has that mean ε, and the sunlight is AM1.5G. The sphere is far smaller than the wavelength, and a value for a range is a mean over photon energy.", "The lowest plasmon is taken as the first energy at which ε₁ rises through zero with an ε₂ under 2, or under 5 if that zero is sharp. The strongest peak of energy loss can lie far higher. Over 8 eV ε₁ often grazes zero, so the plasmon can be many eV wide, and another zero could have counted. Its energy hasn't been tested against measurement."], "structure": {"cell": {"a": 8.6, "b": 4.108, "c": 6.63, "beta": 100.71}, "sites": [["Pd", "4i", 0.2877, 0, 0.8572], ["Pt", "4i", 0.1444, 0, 0.4365], ["Pt", "4i", 0.4273, 0, 0.301], ["Bi", "2a", 0, 0, 0]], "relaxed_in": "r²SCAN", "starting_structure": "a calculated one from the Alexandria database"}, "values": {"unscreened_plasma_energy_of_free_electrons_eV": 3.74, "least_unscreened_plasma_energy_over_polarisations_eV": 3.24, "polarisation_of_plasmon_and_onset": "in the direction in which the crystal conducts best", "lowest_plasmon_eV": 21.59, "interband_onset_eV": null, "reflectance_percent": {"450 nm": 61, "550 nm": 65, "633 nm": 66, "650 nm": 67}, "permittivity_at_633_nm": {"ε1": -11, "ε2": 25}, "interband_ε2": {"0.5 eV": 136, "0.75 eV": 109, "1 eV": 71, "1.25 eV": 41, "1.5 eV": 30, "2 eV": 24, "3 eV": 12, "5 eV": 6.4}, "plasmonic_quality_−ε1/ε2_at_633_nm": 0.42, "colour_CIELAB": {"L*": 85, "a*": 0, "b*": 4, "C*": 4}, "sunlight_absorbed_by_an_opaque_piece_percent": 31, "daylight_through_a_10_nm_film_percent": 19, "width_of_hyperbolic_range_eV": 0.0, "absorption_of_a_small_sphere_in_water_um2_per_um3": {"400 to 700 nm": 15, "700 to 1350 nm": 3.3}, "mean_interband_ε2_from_800_to_2500_nm": 74}, "ground_state": {"method": "r²SCAN", "program": "dft", "energy_above_hull_meV_per_atom": 47, "magnetic_order": "none"}, "notes_on_the_results": {"notes": ["The free electrons' plasma energy is 3.74 eV (4.1 along b, 3.8 at 32° from a and 3.2 at 42° from c). The plasmon is given for light polarised in the direction in which the crystal conducts best. That polarisation's ε₁ first rises through zero at 5.15 eV, but with an ε₂ of 6.1 that is too damped to count as a plasmon. The lowest zero that is sharp, or has little loss, is the plasmon at 21.59 eV.", "For light polarised in the direction in which the crystal conducts best, the ε₂ of the transitions between bands is already over 1 at 0.3 eV, the lowest energy that is looked at, so no onset is given. A clear window, in which it stays under 1 just above the plasmon, is looked for only where the plasmon lies under 5 eV.", "At 633 nm, depending on the polarisation, the reflectance runs from 64 to 68%, a contrast of 3 points by the unrounded values.", "The absorption of a small sphere of it in water has no strong, clear peak between 0.5 and 5 eV, but rises to 73 μm² per μm³ by 5 eV. The sphere's plasmon needs ε₁ near −3.5 and a small ε₂.", "From 0.3 eV, the lowest energy that is looked at, to 0.83 eV, ε₁ is negative for one polarisation and positive for another, and that is the widest of several such stretches. But to count as hyperbolic it has to be larger in size than ε₂ in both, and no such range is 0.05 eV wide. Within that stretch it comes nearest at 0.50 eV, where ε is −45 + 167i along b and 31 + 140i at 28° from a."]}, "run_times": {"this_property": ["r²SCAN single point with independent-particle optics (7 atoms, 576 k-points, 128 bands, k·p interpolation between the k-points): 3.6 min on 4 vCPUs (AMD EPYC)."]}}